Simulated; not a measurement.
{"film": "amorphous In–Ga–Zn oxide (In:Ga:Zn = 1:4:1)", "defect": "none", "method": "Plane-wave PAW DFT in VASP 6.6.1, with the potentials In_d, Ga_d_GW, Zn, O and H, at 450 eV, in a periodic amorphous cell of about 72 metal atoms, made self-consistent at the one k-point (¼, ¼, ¼). Each run begins with a rough one in PBEsol, which in a charged cell gives a BRMIX warning, as it starts from neutral atoms. Every run is a single point at a structure that r²SCAN relaxed in our DFT code, in a cell that a learned potential had quenched. The O K edge is the absorption of X-rays by one O's 1s electron, in the dipole approximation, as the mean of three polarisations. The cell is made self-consistent, without spin, with a whole 1s electron or half of one taken from that O and from the cell, in the meta-GGA r²SCAN or LAK. With that density held, the empty levels are found at four special k-points. A line's energy is its level, plus the cost in total energy of the whole hole in the same functional, plus one constant for each method, which puts crystalline ZnO's highest peak at 537.6 eV, the median of seven published spectra, which span 1.1 eV. Lines are Gaussians, 1 eV wide at half height, and there are no vibrations or excitations of a second electron. Everything is for 528 to 548 eV. The edge is where the cross-section first reaches 0.25 Mb, the mean energy is weighted by it, and a peak is a maximum that stands out by 3% of the highest. An initial-state shift is the depth of r²SCAN's 1s level with no hole, less the mean in the perfect cell. The O were drawn at random. In, Ga and Zn count as bonded to O within 2.65, 2.35 and 2.5 Å, and to H within 2.45, 2.2 and 2.25, and H to O within 1.3.", "film's_making": "The film is modelled by 8 cubic, periodic and stoichiometric cells of 174 atoms, with no surface and no hydrogen of their own. A learned potential cooled each from a melt, at 10 K/ps from 1,900 to 700 K, at no pressure. r²SCAN relaxed the cells to zero pressure, though a cube keeps a shear stress of about 1 GPa, and aged them: it put a vacancy (neutral, and +2) or a proton at each O, or a hydride beside each metal atom, relaxed, undid that and relaxed again, and kept any form that was over 0.04 eV lower with no O–O or metal–metal bond. A wider search can still find lower ones. A sputtered or ALD film isn't made so, and its structure may differ.", "known_errors": "At three sites in r²SCAN with a whole hole, a 3×3×3 mesh in place of the four k-points changed the cross-section by 1% on average, and moved the edge and peaks by at most 0.1 eV, though a faint peak can come or go. No larger cell was tried, and no second code has repeated a spectrum.", "lab_check": "Six measured peaks of crystalline β-Ga₂O₃, In₂O₃ and Mg(OH)₂ were compared with our nearest ones. On the scale that we had fixed beforehand, from the highest peaks of ZnO and MgO, r²SCAN's with a whole hole were 1.0 eV off on average, or 30% of the peaks' spacing, which misses our bar of 15%. That matched different peaks of MgO, so after seeing the spectra we set the scale here on ZnO alone. On it the miss is 0.5 eV (15%) with a whole hole in either functional, which is no fresh test. Half a hole does as well on the oxides, but gives no separate first peak in the hydroxide. The heights weren't checked, and we found no measured spectrum of a film like these or of a defect.", "series": "O K edges: perfect cells of amorphous In–Ga–Zn oxide (In:Ga:Zn = 1:4:1)", "cell": {"name": "cell 5", "atoms": "In12 Ga48 Zn12 O102", "side_Å": 12.86, "film's_density_g/cm³": 5.53}, "atoms": [{"O": "atom 93", "neighbours_(and_how_many_O_each_metal_has)": "Ga at 1.90 Å (4 O), Ga at 1.91 Å (5 O), In at 2.18 Å (5 O)", "initial-state_shift_in_r²SCAN_eV": 0.38, "cross-section_in_Mb_at_every_0.5_eV_from_528_eV": {"r²SCAN, whole hole": "0.00 0.00 0.00 0.00 0.00 0.00 0.01 0.04 0.14 0.40 0.70 0.87 1.15 1.32 1.01 0.74 0.74 0.81 0.82 0.74 0.65 0.56 0.51 0.50 0.52 0.59 0.57 0.46 0.37 0.34 0.33 0.33 0.35 0.36 0.37 0.36 0.35 0.34 0.36 0.42 0.46"}, "peaks_in_eV_(and_Mb)": {"r²SCAN, whole hole": "534.4 (1.32), 536.8 (0.83), 540.7 (0.59)", "r²SCAN, half a hole": "534.8 (1.20), 540.5 (0.73)", "LAK, whole hole": "534.4 (1.30), 540.7 (0.56), 544.9 (0.37)"}, "edge_eV": {"r²SCAN, whole hole": 532.25, "r²SCAN, half a hole": 532.05, "LAK, whole hole": 532.22}, "mean_energy_eV": {"r²SCAN, whole hole": 538.56, "r²SCAN, half a hole": 538.83, "LAK, whole hole": 538.52}}, {"O": "atom 117", "neighbours_(and_how_many_O_each_metal_has)": "Zn at 1.89 Å (4 O), In at 2.01 Å (5 O), In at 2.12 Å (6 O)", "initial-state_shift_in_r²SCAN_eV": -0.36, "cross-section_in_Mb_at_every_0.5_eV_from_528_eV": {"r²SCAN, whole hole": "0.00 0.00 0.00 0.00 0.01 0.05 0.15 0.28 0.44 0.57 0.78 0.91 0.78 0.68 0.69 0.68 0.69 0.77 0.85 0.81 0.75 0.69 0.57 0.43 0.37 0.41 0.50 0.52 0.46 0.39 0.35 0.31 0.28 0.29 0.34 0.36 0.36 0.39 0.43 0.40 0.37"}, "peaks_in_eV_(and_Mb)": {"r²SCAN, whole hole": "533.4 (0.91), 537.0 (0.85), 541.3 (0.53), 547.0 (0.43)", "r²SCAN, half a hole": "533.4 (0.90), 538.1 (1.04), 541.3 (0.66), 546.6 (0.47)", "LAK, whole hole": "533.4 (0.90), 537.0 (0.81), 541.4 (0.51), 547.0 (0.41)"}, "edge_eV": {"r²SCAN, whole hole": 531.39, "r²SCAN, half a hole": 531.29, "LAK, whole hole": 531.34}, "mean_energy_eV": {"r²SCAN, whole hole": 538.45, "r²SCAN, half a hole": 538.62, "LAK, whole hole": 538.4}}, {"O": "atom 108", "neighbours_(and_how_many_O_each_metal_has)": "Ga at 1.82 Å (4 O), Ga at 1.85 Å (4 O), Zn at 2.22 Å (5 O)", "initial-state_shift_in_r²SCAN_eV": 0.25, "cross-section_in_Mb_at_every_0.5_eV_from_528_eV": {"r²SCAN, whole hole": "0.00 0.00 0.00 0.00 0.00 0.00 0.01 0.06 0.14 0.27 0.55 0.99 1.20 1.05 1.06 1.34 1.30 0.97 0.70 0.57 0.46 0.38 0.42 0.52 0.54 0.51 0.49 0.49 0.46 0.43 0.39 0.35 0.31 0.27 0.24 0.23 0.25 0.27 0.30 0.30 0.33"}, "peaks_in_eV_(and_Mb)": {"r²SCAN, whole hole": "534.0 (1.20), 535.7 (1.38), 539.8 (0.55)", "r²SCAN, half a hole": "535.9 (1.56), 539.5 (0.72)", "LAK, whole hole": "533.9 (1.24), 535.5 (1.31), 539.8 (0.53)"}, "edge_eV": {"r²SCAN, whole hole": 532.46, "r²SCAN, half a hole": 532.6, "LAK, whole hole": 532.4}, "mean_energy_eV": {"r²SCAN, whole hole": 538.18, "r²SCAN, half a hole": 538.62, "LAK, whole hole": 538.1}}, {"O": "atom 144", "neighbours_(and_how_many_O_each_metal_has)": "Ga at 1.81 Å (4 O), Zn at 1.89 Å (4 O), Zn at 1.98 Å (5 O)", "initial-state_shift_in_r²SCAN_eV": -0.44, "cross-section_in_Mb_at_every_0.5_eV_from_528_eV": {"r²SCAN, whole hole": "0.00 0.00 0.00 0.00 0.00 0.00 0.02 0.07 0.16 0.31 0.44 0.60 0.89 1.06 1.10 1.12 1.02 0.89 0.78 0.78 0.80 0.74 0.71 0.65 0.53 0.45 0.42 0.43 0.46 0.42 0.33 0.29 0.30 0.33 0.36 0.35 0.33 0.33 0.34 0.35 0.35"}, "peaks_in_eV_(and_Mb)": {"r²SCAN, whole hole": "535.4 (1.12), 537.8 (0.80), 542.0 (0.46), 545.0 (0.36)", "r²SCAN, half a hole": "535.6 (1.18), 538.9 (0.97), 541.8 (0.64), 544.8 (0.43)", "LAK, whole hole": "535.4 (1.15)"}, "edge_eV": {"r²SCAN, whole hole": 532.3, "r²SCAN, half a hole": 532.43, "LAK, whole hole": 532.22}, "mean_energy_eV": {"r²SCAN, whole hole": 538.58, "r²SCAN, half a hole": 539.0, "LAK, whole hole": 538.5}}, {"O": "atom 82", "neighbours_(and_how_many_O_each_metal_has)": "Ga at 1.84 Å (4 O), Ga at 1.86 Å (4 O), Ga at 2.05 Å (5 O), In at 2.50 Å (7 O)", "initial-state_shift_in_r²SCAN_eV": 0.5, "cross-section_in_Mb_at_every_0.5_eV_from_528_eV": {"r²SCAN, whole hole": "0.00 0.00 0.00 0.00 0.00 0.00 0.00 0.02 0.06 0.11 0.21 0.37 0.62 1.19 1.72 1.63 1.20 0.85 0.72 0.68 0.63 0.58 0.54 0.56 0.65 0.63 0.59 0.54 0.46 0.38 0.35 0.35 0.35 0.34 0.33 0.34 0.36 0.36 0.37 0.41 0.49"}, "peaks_in_eV_(and_Mb)": {"r²SCAN, whole hole": "535.1 (1.76), 540.1 (0.65)", "r²SCAN, half a hole": "535.5 (1.71), 540.1 (0.80)", "LAK, whole hole": "535.1 (1.72), 540.2 (0.62)"}, "edge_eV": {"r²SCAN, whole hole": 533.15, "r²SCAN, half a hole": 533.57, "LAK, whole hole": 533.13}, "mean_energy_eV": {"r²SCAN, whole hole": 538.86, "r²SCAN, half a hole": 539.23, "LAK, whole hole": 538.84}}, {"O": "atom 114", "neighbours_(and_how_many_O_each_metal_has)": "Ga at 1.83 Å (5 O), Ga at 1.85 Å (5 O), In at 2.35 Å (7 O)", "initial-state_shift_in_r²SCAN_eV": -0.82, "cross-section_in_Mb_at_every_0.5_eV_from_528_eV": {"r²SCAN, whole hole": "0.00 0.00 0.00 0.00 0.00 0.01 0.03 0.08 0.17 0.31 0.52 0.81 0.88 0.71 0.62 0.73 0.93 0.98 0.84 0.80 0.88 0.85 0.80 0.76 0.72 0.72 0.64 0.50 0.41 0.36 0.31 0.29 0.30 0.32 0.34 0.36 0.37 0.38 0.38 0.36 0.35"}, "peaks_in_eV_(and_Mb)": {"r²SCAN, whole hole": "533.8 (0.90), 536.3 (0.99), 538.1 (0.89), 546.9 (0.38)", "r²SCAN, half a hole": "533.9 (0.83), 536.4 (0.99), 538.2 (1.07), 540.1 (1.00), 546.6 (0.44)", "LAK, whole hole": "533.8 (0.84), 536.3 (0.95), 538.2 (0.85), 546.7 (0.38)"}, "edge_eV": {"r²SCAN, whole hole": 532.3, "r²SCAN, half a hole": 532.46, "LAK, whole hole": 532.3}, "mean_energy_eV": {"r²SCAN, whole hole": 538.83, "r²SCAN, half a hole": 539.21, "LAK, whole hole": 538.86}}, {"O": "atom 73", "neighbours_(and_how_many_O_each_metal_has)": "Ga at 1.84 Å (4 O), Ga at 1.87 Å (4 O), Zn at 2.00 Å (4 O), In at 2.34 Å (5 O)", "initial-state_shift_in_r²SCAN_eV": 0.86, "cross-section_in_Mb_at_every_0.5_eV_from_528_eV": {"r²SCAN, whole hole": "0.00 0.00 0.00 0.00 0.00 0.00 0.00 0.00 0.01 0.06 0.24 0.66 1.02 1.00 0.90 0.94 1.04 0.99 0.85 0.84 0.86 0.79 0.71 0.68 0.66 0.65 0.61 0.57 0.53 0.48 0.46 0.41 0.32 0.28 0.27 0.29 0.31 0.33 0.36 0.35 0.36"}, "peaks_in_eV_(and_Mb)": {"r²SCAN, whole hole": "534.2 (1.05), 536.1 (1.05)", "r²SCAN, half a hole": "535.9 (1.09), 538.0 (1.03)", "LAK, whole hole": "534.1 (1.03), 536.1 (1.01), 537.8 (0.83)"}, "edge_eV": {"r²SCAN, whole hole": 533.01, "r²SCAN, half a hole": 532.92, "LAK, whole hole": 532.94}, "mean_energy_eV": {"r²SCAN, whole hole": 538.93, "r²SCAN, half a hole": 539.34, "LAK, whole hole": 538.9}}, {"O": "atom 171", "neighbours_(and_how_many_O_each_metal_has)": "Ga at 1.84 Å (4 O), Zn at 2.04 Å (5 O), Ga at 2.18 Å (5 O), In at 2.27 Å (6 O)", "initial-state_shift_in_r²SCAN_eV": -0.43, "cross-section_in_Mb_at_every_0.5_eV_from_528_eV": {"r²SCAN, whole hole": "0.00 0.00 0.00 0.00 0.00 0.01 0.03 0.07 0.16 0.30 0.53 0.84 1.07 0.99 0.82 0.79 0.78 0.73 0.76 0.85 0.97 1.03 0.96 0.86 0.79 0.70 0.60 0.49 0.39 0.34 0.31 0.26 0.22 0.23 0.26 0.26 0.24 0.24 0.25 0.26 0.28"}, "peaks_in_eV_(and_Mb)": {"r²SCAN, whole hole": "534.1 (1.08), 538.4 (1.03)", "r²SCAN, half a hole": "534.4 (0.91), 538.6 (1.27)", "LAK, whole hole": "534.1 (1.04), 538.5 (0.98)"}, "edge_eV": {"r²SCAN, whole hole": 532.35, "r²SCAN, half a hole": 532.37, "LAK, whole hole": 532.34}, "mean_energy_eV": {"r²SCAN, whole hole": 538.36, "r²SCAN, half a hole": 538.75, "LAK, whole hole": 538.35}}], "mean_spectrum_of_those_atoms": {"cross-section_in_Mb_at_every_0.5_eV_from_528_eV": {"r²SCAN, whole hole": "0.00 0.00 0.00 0.00 0.00 0.01 0.03 0.08 0.16 0.29 0.50 0.76 0.95 1.00 0.99 1.00 0.96 0.87 0.79 0.76 0.75 0.70 0.65 0.62 0.60 0.58 0.55 0.50 0.44 0.39 0.35 0.32 0.30 0.30 0.31 0.32 0.32 0.33 0.35 0.36 0.37", "r²SCAN, half a hole": "0.00 0.00 0.00 0.00 0.00 0.02 0.05 0.10 0.18 0.28 0.44 0.62 0.76 0.86 0.97 1.09 1.10 1.03 0.95 0.94 0.94 0.91 0.86 0.81 0.80 0.77 0.72 0.65 0.58 0.51 0.45 0.40 0.38 0.38 0.38 0.37 0.37 0.38 0.39 0.41 0.42", "LAK, whole hole": "0.00 0.00 0.00 0.00 0.00 0.01 0.04 0.09 0.17 0.30 0.51 0.77 0.94 0.99 0.99 0.98 0.93 0.82 0.74 0.72 0.71 0.67 0.62 0.59 0.57 0.56 0.53 0.49 0.43 0.38 0.34 0.31 0.30 0.30 0.31 0.32 0.32 0.33 0.34 0.35 0.36"}, "peaks_in_eV_(and_Mb)": {"r²SCAN, whole hole": "534.5 (1.00)", "r²SCAN, half a hole": "535.8 (1.11)", "LAK, whole hole": "535.2 (0.99)"}, "edge_eV": {"r²SCAN, whole hole": 532.37, "r²SCAN, half a hole": 532.38, "LAK, whole hole": 532.34}, "mean_energy_eV": {"r²SCAN, whole hole": 538.6, "r²SCAN, half a hole": 538.95, "LAK, whole hole": 538.56}}, "run_times": ["r²SCAN ground state, with core levels and field gradients, in VASP (174 atoms): 490 s on 16 vCPUs (Intel Xeon).", "r²SCAN single point with a core hole, and its absorption at that density, in VASP, 8 runs (174 atoms): 1,467 to 3,181 s each on 16 vCPUs (AMD EPYC, Intel Xeon).", "r²SCAN single point with half a core hole, and its absorption at that density, in VASP, 8 runs (174 atoms): 2,089 to 5,137 s each on 16 vCPUs (AMD EPYC, Intel Xeon).", "LAK single point with a core hole, and its absorption at that density, in VASP, 8 runs (174 atoms): 2,262 to 3,006 s each on 16 vCPUs (AMD EPYC, Intel Xeon).", "LAK ground state, with core levels and field gradients, in VASP (174 atoms): 801 s on 16 vCPUs (Intel Xeon)."]}